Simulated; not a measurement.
{"formula": "LaBiSe3", "space_group": "P2_1/m", "property": "refractive index and optical absorption", "method": {"name": "r²SCAN with spin–orbit coupling, by independent particles, with the shift that would give HSE06's gap without the coupling, and without excitons, local fields or phonons", "program": "dft", "known_error": "In our tests it missed 15 measured gaps of compounds of Tl, Pb or Bi by 0.4 eV on average, mostly too low, and eight refractive indices were 4% too high."}, "notes": ["Each transition is smeared by 0.1 eV, which limits how well an onset is placed.", "r²SCAN misplaces the f levels of La, so the transitions from or to them are unreliable.", "The remaining notes are on the crystal's structure and ground state.", "Without spin–orbit coupling, the gap in r²SCAN+rVV10 of a compound of Pb, Bi or Po can be far wider than the real one, as it is in PbTe and Bi₂Te₃.", "With spin–orbit coupling a gap in r²SCAN+rVV10 is usually too narrow, so it needn't be nearer the real one than the gap without."], "structure": {"cell": {"a": 8.231, "b": 4.204, "c": 8.463, "beta": 93.28}, "sites": [["La", "2e", 0.1234, 0.25, 0.2831], ["Bi", "2e", 0.6529, 0.25, 0.1642], ["Se", "2e", 0.1173, 0.25, 0.899], ["Se", "2e", 0.611, 0.25, 0.821], ["Se", "2e", 0.8148, 0.25, 0.4718]], "relaxed_in": "r²SCAN+rVV10", "starting_structure": "a calculated one from the Alexandria database"}, "values": {"refractive_index_at_long_wavelengths": 3.56, "electronic_permittivity": 12.7, "refractive_index_at_589_nm": 4.12, "refractive_index_at_589_nm_by_polarisation": {"along b": 3.99, "at 17° from a": 4.05, "at 14° from c": 4.33}, "birefringence_at_long_wavelengths": 0.274, "birefringence_at_589_nm": 0.337, "abbe_number": null, "onset_of_direct_absorption_at_1_per_μm_eV": 0.86, "onset_above_band_gap_eV": 0.02, "onset_of_direct_absorption_at_10_per_μm_eV": 1.74, "direct_absorption_at_589_nm_per_μm": 21, "efficiency_of_an_ideal_solar_cell_0.5_μm_thick_by_direct_absorption_percent": 25.9}, "ground_state": {"method": "r²SCAN+rVV10", "program": "dft", "energy_above_hull_meV_per_atom": 43, "magnetic_order": "none"}, "notes_on_the_results": {"notes": ["Every transition is moved up by 0.23 eV, which without the coupling would make the least direct gap 1.47 eV, as in HSE06. The coupling narrows r²SCAN's least direct gap by 0.63 eV, to 0.61 eV, which the shift makes 0.84 eV. It narrows r²SCAN's band gap by 0.63 eV, and the same change turns the 1.47 eV in HSE06 into 0.84 eV.", "Some polarisation reaches 1 per μm at 0.84 eV, and at 1.07 eV all of them do, a spread of 0.23 eV. The first polarisation lies along b and the last at 40° from a, 90° apart.", "Up to 8 eV, the mean ε₂, smoothed by 0.1 eV, has a peak of 14 at 3.2 eV.", "Light of 589 nm lies above the direct gap, so the index there is the real part of a complex one, which we haven't tested and which can change fast with the wavelength. The mean index doesn't rise from 656 nm to 486, where it is 4.16 and 4.00, so it has no Abbe number.", "Sunlight (AM1.5G) offers 52.5 mA/cm² above the band gap of 0.84 eV, of which a film 500 nm thick on a mirror, with no reflection at its front, absorbs 50.9. With only the radiative loss of a perfect absorber with that gap, a film's efficiency would be 25.9%.", "Without the coupling, by the same functional and shift, absorption would reach 1 per μm at 1.61 eV, which is 0.14 eV above its band gap of 1.47 eV; the spread between polarisations would be 0.30 eV; at 589 nm the absorption would be 6.8 per μm and the index 4.15; a film's efficiency would be 28.2%.", "The remaining notes are on the crystal's structure and ground state.", "Another structure of this formula, one from Alexandria in space group Pnma, lies 22 meV per atom below the crystal."]}, "run_times": {"this_property": ["r²SCAN single point, 2 runs (10 atoms): 9 s (36 k-points) and 22 s (144 k-points) on 4 vCPUs (AMD EPYC).", "r²SCAN single point with band energies (10 atoms, 36 k-points, bands at 82 k-points): 10 s on 16 vCPUs (AMD EPYC).", "r²SCAN single point with band energies, 2 runs (10 atoms, 36 k-points): 15 s (bands at 20 k-points) and 16 s (bands at 18 k-points) on 4 vCPUs (AMD EPYC).", "HSE06 single point with band energies (10 atoms, 72 k-points, bands at 2 k-points): 34 s on 16 vCPUs (AMD EPYC).", "r²SCAN+SOC single point with band energies (10 atoms, 36 k-points, with a search for the band edges over many further k-points): 16 s on 16 vCPUs (AMD EPYC).", "r²SCAN+SOC single point with independent-particle optics (10 atoms, 150 k-points, 1,200-point k-mesh for the optics, 300 bands): 10 min on 16 vCPUs (AMD EPYC).", "r²SCAN single point with independent-particle optics (10 atoms, 150 k-points, 1,200-point k-mesh for the optics, 150 bands): 91 s on 16 vCPUs (AMD EPYC).", "r²SCAN single point with independent-particle optics (10 atoms, 72 k-points, 150 bands, k·p interpolation between the k-points): 84 s on 4 vCPUs (AMD EPYC).", "Together these used 3.6 vCPU-hours."]}}